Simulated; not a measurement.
{"formula": "RbNi(CN)2Cl", "space_group": "I4/mmm", "property": "effective masses", "method": {"name": "r²SCAN without spin–orbit coupling or phonons, as the bare bands' conductivity masses, averaged over each edge's carriers at 300 K", "program": "The DFT code and BoltzTraP2 26.3.1", "known_error": "We have no test on magnets or on bands as narrow as its electrons', whose masses depend strongly on the functional, and whose real carriers often hop as small polarons."}, "notes": ["A carrier's mass is the harmonic mean over directions.", "The distance to the next band is the least at one k-point, among the states within 0.1 eV of the edge.", "The masses are averaged over magnetic domains.", "The moments are held in their order, which a real crystal may have lost at 300 K. Another order, even of nearly the same energy, can halve or double a heavy mass.", "The remaining notes are on the crystal's structure and ground state.", "r²SCAN can choose the wrong magnetic order, or give one to a crystal that really has none."], "caution": "Some of these results are doubtful; see the notes after them.", "values": {"electron_mass_mₑ": 6.8, "electron_masses_by_direction_mₑ": {"in the ab plane": 25, "along c": 2.8}, "electron_density_of_states_mass_mₑ": 7.2, "effective_density_of_conduction_states_at_300_K_per_cm3": 4.8e+20, "distance_to_the_next_conduction_band_of_its_spin_eV": 0.4, "hole_mass_mₑ": 1.9, "hole_masses_by_direction_mₑ": {"in the ab plane": 11, "along c": 0.73}, "hole_density_of_states_mass_mₑ": 3.7, "effective_density_of_valence_states_at_300_K_per_cm3": 1.8e+20, "distance_to_the_next_valence_band_of_its_spin_eV": 0.17}, "structure": {"cell": {"a": 7.054, "c": 10.958}, "sites": [["Rb", "4d", 0, 0.5, 0.25], ["Ni", "2a", 0, 0, 0], ["Ni", "2b", 0, 0, 0.5], ["C", "8h", 0.1827, 0.1827, 0], ["N", "8h", 0.2991, 0.2991, 0], ["Cl", "4e", 0, 0, 0.2745]], "relaxed_in": "r²SCAN", "starting_structure": "a calculated one from the Materials Project"}, "ground_state": {"method": "r²SCAN", "program": "dft", "energy_above_hull_meV_per_atom": 178, "magnetic_order": "antiferromagnetic"}, "notes_on_the_results": {"notes": ["The gap of these bands, 2.07 eV, is well under HSE06's, 3.92, but HSE06 can overstate the gaps of such compounds, so either may be the nearer.", "The magnetic cell is twice as large as the crystal's primitive cell. That folds the bands, so the next band can be the same one, brought from another wavevector.", "The remaining notes are on the crystal's structure and ground state.", "Without a U, the gap in r²SCAN of a compound with moments on an open d shell can be several times too narrow."]}, "run_times": {"this_property": ["r²SCAN single point with band energies, 6 runs (28 atoms, 108 k-points, spin-polarised): from 32 s (bands at 1 k-point) to 2.2 min (bands at 320 k-points) on 16 vCPUs, summing to 10 min.", "BoltzTraP2, band interpolation and Boltzmann transport (28 atoms, 8 bands, 506 irreducible k-points): 4 s on 4 vCPUs (AMD EPYC).", "Together these used 2.7 vCPU-hours."]}}